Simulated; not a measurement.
{"formula": "CoSi", "space_group": "P2_13", "property": "the elastic constants, and the bulk, shear and Young's moduli", "method": {"name": "small strains, starting from the crystal as relaxed in optB88-vdW", "program": "VASP 6.6.1", "run_in": "optB88-vdW", "as_run": ["VASP strained the relaxed crystal, in optB88-vdW."], "in_general": "The cell is strained slightly along each independent direction, its atoms are relaxed, and the elastic constants are read from the stresses, in the ground state's own method and magnetic order. The moduli are Hill's means for a dense polycrystal at 0 K. They say how a perfect crystal gives at first, and nothing of when it yields or breaks. Our DFT code, VASP or ABINIT gives the forces and stresses, and our own scripts fit the constants to them. Outside our DFT code they also relax the atoms, and they correct VASP's stress for its cutoff."}, "notes": ["VASP strained the relaxed crystal, in optB88-vdW."], "values": {"bulk_modulus_in_GPa": 209, "shear_modulus_in_GPa": 107, "Young's_modulus_in_GPa": 274}, "structure": {"cell": {"a": 4.441}, "sites": [["Co", "4a", 0.106, 0.106, 0.106], ["Si", "4a", 0.4077, 0.4077, 0.4077]], "relaxed_in": "optB88-vdW", "starting_structure": "a measured one from the Crystallography Open Database"}, "notes_on_the_results": {"notes": ["Elastic constants in GPa (atoms relaxed under strains of about 2%): C₁₁ = 340, C₁₂ = 143, C₄₄ = 113.", "A polycrystal, by Hill's mean: bulk modulus 209 GPa, shear modulus 107 GPa, Young's modulus 274 GPa, Poisson's ratio 0.28."]}, "run_times": {"this_calculation": ["The learned potential PET-OMat, finite-difference Hessian to precondition DFT's relaxation, 2 runs (8 atoms): 11 to 12 s each on 4 vCPUs (AMD EPYC).", "VASP, optB88-vdW relaxation in a fixed cell for the elastic constants, 2 runs (8 atoms, 15×15×15 k-mesh, 3 steps): 31 to 36 min each on 16 vCPUs (Intel Xeon).", "Together these used 18 vCPU-hours."]}}